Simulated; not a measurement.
{"formula": "Ag8InAl2", "space_group": "P-1", "property": "relaxed structure and formation energy", "method": {"name": "r²SCAN", "program": "dft", "known_error": "On alloys and other crystals with few anions or none in our tests, it missed measured formation enthalpies by 0.05 eV per atom and volumes by 1.5% on average. Its competing phases and elements may have used any of our builds. Put on one zero, their energies agreed within 0.13 meV per atom in nine of ten, but about one magnetic run in fifty ended in another state."}, "notes": ["A learned potential took the relaxation's first steps, and DFT finished it. No distortion of lower symmetry was looked for, except any that an order of spins or orbitals brings, so the crystal may be unstable against one.", "The hull is built from a list of measured and predicted phases of these elements, in the same method. Most of those were relaxed by a learned potential and then loosely by DFT, which in a few left the potential's cell as it was.", "In our tests the cohesive energies of 22 transition metals missed by 0.4 eV per atom on average, and a compound carries its elements' errors in proportion.", "The states at the Fermi level are averaged over about 0.1 eV.", "A label such as Ag1 counts that element's sites, in the structure's order.", "The formation energy is relative to fcc Ag, tetragonal In and fcc Al.", "Our list of phases has no other structure of this formula, so none was compared."], "values": {"formation_energy_eV_per_atom": -0.007, "energy_above_hull_meV_per_atom": 56, "cohesive_energy_eV_per_atom": 2.97, "band_gap_eV": 0.0, "states_at_fermi_level_per_eV_per_atom": 0.25, "unenhanced_sommerfeld_coefficient_mJ_per_K2_per_mol_of_atoms": 0.58, "density_g_per_cm3": 8.75, "volume_Å3_per_atom": 17.8, "magnetic_order": "none", "dimensions_of_bonding": 3, "is_polar": false, "nearest_neighbours_Å": {"Ag–Al": 2.57, "Ag–In": 2.73, "Ag–Ag": 2.79}, "neighbours": {"Ag1": "3 Al (1 at 2.64, 1 at 2.65 and 1 at 3.16 Å), 8 Ag at 2.84 to 3.08 Å and 1 In at 2.90 Å [distorted anticuboctahedron]", "Ag2": "3 Al (2 at 2.68 and 1 at 2.85 Å), 9 Ag at 2.86 to 3.24 Å and 1 In at 2.98 Å", "Ag3": "2 Al at 2.57 and 2.62 Å, 1 In at 2.73 Å and 7 Ag at 2.79 to 3.17 Å", "Ag4": "9 Ag (8 at 2.84 to 3.08 and 1 at 3.52 Å), 2 Al at 2.91 and 3.07 Å and 2 In at 2.95 and 3.05 Å", "In": "10 Ag at 2.73 to 3.05 Å", "Al": "10 Ag at 2.57 to 3.16 Å"}, "lowest_mixture_of_other_formulas": [{"formula": "Ag4Al", "space_group": "P2_13", "share_of_atoms": 0.682, "formation_energy_eV_per_atom": -0.062, "structure_is_by_analogy": true}, {"formula": "Ag3Al", "space_group": "R3", "share_of_atoms": 0.182, "formation_energy_eV_per_atom": -0.064, "structure_is_from": "the Materials Project"}, {"formula": "AgIn2", "space_group": "Fm-3m", "share_of_atoms": 0.136, "formation_energy_eV_per_atom": -0.066, "structure_is_by_analogy": true}], "energy_above_that_mixture_meV_per_atom": 56}, "structure": {"cell": {"a": 4.863, "b": 5.911, "c": 7.618, "alpha": 108.61, "beta": 105.13, "gamma": 96.34}, "sites": [["Ag", "2i", 0.1885, 0.9407, 0.374], ["Ag", "2i", 0.1983, 0.4511, 0.3564], ["Ag", "2i", 0.2766, 0.6264, 0.0166], ["Ag", "2i", 0.3632, 0.8624, 0.7439], ["In", "1a", 0, 0, 0], ["Al", "2i", 0.3101, 0.3461, 0.6817]], "relaxed_in": "r²SCAN", "before_relaxation": {"source": "a calculated one from the Alexandria database", "space_group": "P-1", "cell": {"a": 4.892, "b": 6.038, "c": 7.767, "alpha": 110.13, "beta": 105.58, "gamma": 96.38}, "sites": [["Ag", "2i", 0.1834, 0.9357, 0.3719], ["Ag", "2i", 0.197, 0.4515, 0.3598], ["Ag", "2i", 0.2751, 0.6245, 0.0138], ["Ag", "2i", 0.3678, 0.8659, 0.7466], ["In", "1a", 0, 0, 0], ["Al", "2i", 0.3162, 0.3489, 0.68]]}}, "notes_on_the_results": {"notes": ["The AgIn₂ in the mixture lies 19 meV per atom below a measured form, which is in space group I4/mcm (COD 1509415).", "No lower state came from starting with parallel spins."]}, "run_times": {"relaxation_and_ground_state": ["The learned potential PET-MAD, first guess at the structure, which DFT may not use (11 atoms): 13 s on 4 vCPUs (AMD EPYC).", "r²SCAN single point (11 atoms, 60 k-points, spin-polarised): 45 s on 4 vCPUs (Intel Xeon).", "r²SCAN single point, 4 runs (11 atoms): from 5 s (200 k-points, light settings) to 17 s (200 k-points, spin-polarised, light settings) on 16 vCPUs (AMD EPYC), summing to 50 s.", "r²SCAN relaxation, 2 runs (11 atoms): 27 s (225 k-points, 7 steps) and 37 s (480 k-points, 5 steps) on 16 vCPUs (AMD EPYC).", "r²SCAN single point with band energies (11 atoms, 240 k-points, bands at 594 k-points): 19 s on 16 vCPUs (AMD EPYC).", "Together these used 39 vCPU-minutes."]}}